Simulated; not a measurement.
{"formula": "InGaO3", "space_group": "R-3", "property": "relaxed structure and formation energy", "method": {"name": "r²SCAN", "program": "dft", "known_error": "On oxides and halides in our tests, it missed measured formation enthalpies by 0.07 eV per atom and volumes by 1% on average. Its competing phases and elements may have used one too. Put on one zero, their energies agreed within 0.13 meV per atom in nine of ten, but about one magnetic run in fifty ended in another state."}, "notes": ["A learned potential took the relaxation's first steps, and DFT finished it. No distortion of lower symmetry was looked for, except any that an order of spins or orbitals brings, so the crystal may be unstable against one.", "The hull is built from a list of measured and predicted phases of these elements, in the same method. Most of those were relaxed by a learned potential and then loosely by DFT, which in a few left the potential's cell as it was.", "The formation energy is relative to tetragonal In, α-Ga and O₂ molecules.", "The gap of an oxide of Zn, Cd, In or tetravalent Sn in r²SCAN is often half the real one."], "structure": {"cell": {"a": 5.226, "c": 14.113}, "sites": [["In", "6c", 0, 0, 0.1382], ["Ga", "6c", 0, 0, 0.3504], ["O", "18f", 0.0223, 0.3797, 0.9216]], "relaxed_in": "r²SCAN", "before_relaxation": {"source": "a calculated one from the Alexandria database", "space_group": "R-3", "cell": {"a": 5.302, "c": 14.299}, "sites": [["In", "6c", 0, 0, 0.138], ["Ga", "6c", 0, 0, 0.3509], ["O", "18f", 0.0229, 0.3798, 0.9216]]}}, "values": {"formation_energy_eV_per_atom": -1.927, "energy_above_hull_meV_per_atom": 44, "cohesive_energy_eV_per_atom": 4.68, "band_gap_eV": 2.43, "gap_is_direct": false, "least_direct_gap_eV": 2.6, "density_g_per_cm3": 6.94, "volume_Å3_per_atom": 11.13, "magnetic_order": "none", "dimensions_of_bonding": 3, "is_polar": false, "nearest_neighbours_Å": {"Ga–O": 1.95, "In–O": 2.11}, "neighbours": {"In": "6 O (3 at 2.11 and 3 at 2.27 Å) [InO₆ octahedron, angles 73 to 105°]", "Ga": "6 O (3 at 1.95 and 3 at 2.07 Å) [GaO₆ octahedron, angles 81 to 102°]", "O": "2 Ga at 1.95 and 2.07 Å and 2 In at 2.11 and 2.27 Å"}, "shortest_distances_of_other_pairs_Å": {"In–Ga": 3.0, "Ga–Ga": 3.06, "In–In": 3.12}, "lowest_mixture_of_other_formulas": [{"formula": "Ga2O3", "space_group": "C2/m", "share_of_atoms": 0.5, "formation_energy_eV_per_atom": -2.087, "structure_is_from": "the Materials Project"}, {"formula": "In2O3", "space_group": "Ia-3", "share_of_atoms": 0.5, "formation_energy_eV_per_atom": -1.851, "structure_is_from": "the Materials Project"}], "energy_above_that_mixture_meV_per_atom": 42}, "measured": ["Measured on GaInO3 (β-Ga2O3 type, C2/m): band gap 3.3 eV (approximate).", "Measured on InGaO3 (P63/mmc): volume 11.42 Å³/atom (diffraction)."], "notes_on_the_results": {"notes": ["Through its 6 O, In shares a face with 1 Ga, edges with 3 In, and corners with 9 Ga. Through its 6 O, Ga shares a face with 1 In, edges with 3 Ga, and corners with 9 In.", "The crystal lies 44 meV per atom above another structure of this formula, a measured one (COD 4031807) in space group P6_3/mmc. That structure has a formation energy of −1.971 eV per atom and 11.5 Å³ per atom, and is listed with 10 atoms in its primitive cell. On its own mesh of k-points, that structure's gap is 2.2 eV in r²SCAN.", "No moments survive from a start with parallel spins.", "The band gap is indirect, from a point near k = (0.33, −0.13, 0.19) to Γ. The least direct gap lies at Γ. Here k is in the reciprocal axes of the conventional cell."]}, "run_times": {"relaxation_and_ground_state": ["The learned potential PET-MAD, first guess at the structure, which DFT may not use (10 atoms): 12 s on 4 vCPUs (AMD EPYC).", "r²SCAN single point, 2 runs (10 atoms): 7 s (98 k-points, spin-polarised) and 10 s (7×7×7 k-mesh) on 4 vCPUs (AMD EPYC).", "r²SCAN relaxation (10 atoms, 98 k-points, 5 steps): 7 s on 4 vCPUs (AMD EPYC).", "r²SCAN single point with band energies, 3 runs (10 atoms, 98 k-points): from 6 s (bands at 33 k-points) to 9 s (bands at 91 k-points) on 4 vCPUs (AMD EPYC), summing to 21 s.", "Together these used 3.8 vCPU-minutes."]}}